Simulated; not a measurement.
{"formula": "Ca4ZnIn3", "space_group": "P4/mmm", "property": "relaxed structure and formation energy", "method": {"name": "r²SCAN", "program": "our DFT code", "known_error": "On alloys and other crystals with few anions or none in our tests, it missed measured formation enthalpies by 0.05 eV per atom and volumes by 1.5% on average. Its competing phases and elements may have used any of our builds. Put on one zero, their energies agreed within 0.13 meV per atom in nine of ten, but about one magnetic run in fifty ended in another state."}, "notes": ["A learned potential took the relaxation's first steps, and DFT finished it. No distortion of lower symmetry was looked for, except any that an order of spins or orbitals brings, so the crystal may be unstable against one.", "The hull is built from a list of measured and predicted phases of these elements, in the same method. Most of those were relaxed by a learned potential and then loosely by DFT, which in a few left the potential's cell as it was.", "The states at the Fermi level are averaged over about 0.1 eV.", "A label such as Ca1 counts that element's sites, in the structure's order.", "The formation energy is relative to fcc Ca, hcp Zn and tetragonal In.", "Our list of phases has no other structure of this formula, so none was compared."], "values": {"formation_energy_eV_per_atom": -0.492, "energy_above_hull_meV_per_atom": 21, "cohesive_energy_eV_per_atom": 2.62, "band_gap_eV": 0.0, "states_at_fermi_level_per_eV_per_atom": 0.42, "unenhanced_sommerfeld_coefficient_mJ_per_K2_per_mol_of_atoms": 0.99, "density_g_per_cm3": 4.33, "volume_Å3_per_atom": 27.31, "magnetic_order": "none", "dimensions_of_bonding": 3, "is_polar": false, "nearest_neighbours_Å": {"Ca–Zn": 3.2, "Ca–In": 3.31}, "neighbours": {"Ca1": "4 Zn at 3.20 Å, 4 In at 3.32 Å and 5 Ca (1 at 3.59 and 4 at 3.74 Å)", "Ca2": "8 In (4 at 3.31 and 4 at 3.33 Å) and 4 Ca at 3.74 Å", "Zn": "8 Ca at 3.20 Å [cube]", "In1": "8 Ca at 3.31 Å and 4 In at 3.74 Å", "In2": "8 Ca (4 at 3.32 and 4 at 3.33 Å) and 4 In at 3.74 Å"}, "shortest_distances_of_other_pairs_Å": {"Zn–Zn": 3.74, "Zn–In": 3.81}, "lowest_mixture_of_other_formulas": [{"formula": "CaIn", "space_group": "I4/mmm", "share_of_atoms": 0.625, "formation_energy_eV_per_atom": -0.586, "structure_is_from": "the Materials Project"}, {"formula": "Ca2In", "space_group": "Pnma", "share_of_atoms": 0.188, "formation_energy_eV_per_atom": -0.468, "structure_is_from": "the Materials Project"}, {"formula": "CaZn2", "space_group": "Imma", "share_of_atoms": 0.188, "formation_energy_eV_per_atom": -0.318, "structure_is_from": "the Materials Project"}], "energy_above_that_mixture_meV_per_atom": 21}, "structure": {"cell": {"a": 3.74, "c": 15.622}, "sites": [["Ca", "2g", 0, 0, 0.115], ["Ca", "2g", 0, 0, 0.373], ["Zn", "1c", 0.5, 0.5, 0], ["In", "1d", 0.5, 0.5, 0.5], ["In", "2h", 0.5, 0.5, 0.2438]], "relaxed_in": "r²SCAN", "before_relaxation": {"source": "a calculated one from the Alexandria database", "space_group": "P4/mmm", "cell": {"a": 3.803, "c": 15.402}, "sites": [["Ca", "2g", 0, 0, 0.116], ["Ca", "2g", 0, 0, 0.3727], ["Zn", "1c", 0.5, 0.5, 0], ["In", "1d", 0.5, 0.5, 0.5], ["In", "2h", 0.5, 0.5, 0.2446]]}}, "repeats": [{"of": "relaxation and ground state", "report": ["VASP relaxed Ca₄ZnIn₃ again in r²SCAN, from our DFT code's structure but with its own starting spins, with VASP's own PAW files and energies of the elements. Our DFT code's values are in brackets.", "It has space group P4/mmm, with a = 3.765 Å (3.740 Å), c = 15.404 Å (15.622 Å), and no atom shifted by more than 0.010 Å within the cell.", "Formation energy: −0.494 eV per atom (−0.492).", "Volume: 27.29 Å³ per atom (27.31).", "Gap: 0.00 eV (0.00)."], "run_times": {"this_calculation": ["The learned potential PET-OMat, finite-difference Hessian to precondition DFT's relaxation, 2 runs (8 atoms): 12 to 13 s each on 4 vCPUs (AMD EPYC)."]}}], "notes_on_the_results": {"notes": ["The relaxed crystal is itself among the listed phases, one from Alexandria.", "No moments survive from a start with parallel spins."]}, "run_times": {"relaxation_and_ground_state": ["The learned potential PET-MAD, first guess at the structure, which DFT may not use (8 atoms): 15 s on 4 vCPUs (AMD EPYC).", "Our DFT code, r²SCAN single point, 4 runs (8 atoms): from 9 s (196 k-points, light settings) to 13 s (196 k-points, spin-polarised, light settings) on 4 vCPUs, summing to 45 s.", "Our DFT code, r²SCAN relaxation (8 atoms, 196 k-points, 6 steps): 12 s on 4 vCPUs (Intel Xeon 6975P-C).", "Our DFT code, r²SCAN single point with band energies (8 atoms, 256 k-points, bands at 123 k-points): 18 s on 4 vCPUs (Intel Xeon 6975P-C).", "Together these used 6.0 vCPU-minutes."]}}